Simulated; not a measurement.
{"formula": "Ti4MnRh5", "space_group": "P4/mmm", "property": "orbital make-up of the electronic states", "method": {"name": "r²SCAN, with Löwdin's projections of the states", "program": "our DFT code", "known_error": "In our tests on 61 crystals, our DFT code and VASP agreed within 0.05 eV on a centre and 1 point on a share nine times in ten, but another choice of orbitals often changes a share by 10 to 60% of itself, and typically moves a centre by 0.1 eV, or by 0.3 for an early metal's d and 0.7 for a metal's p."}, "notes": ["Our DFT code projects the states on free atoms' orbitals, made orthogonal by Löwdin's method, and our own script averages over energy, so counts and shares are approximate.", "A shell's centre is the mean energy of the middle 80% of its filled states, over all its element's atoms, and its marks are the means around their 10% and 90% points. Its count includes its share of the bonds, so a formally empty shell has one too.", "Energies are from the Fermi level, and states are counted down to −12 eV, or −17 for Ti 3d. A shell may have gaps between its marks, so its centre is a mean and needn't be a level. Weight in a distant band can pull a mark far out, and the centre too.", "Densities of states are of both spins, and are converged to about 5%, except beside narrow peaks and in dips. Those at the Fermi level are averaged over about 0.1 eV, so beside a steep edge they take in its tail.", "The rest of the states lies in shells that aren't named, such as most elements' outer s, or in no orbital, as between the atoms. Most metals' empty p shells aren't projected on, so their neighbours' counts and shares take in part of that weight.", "The remaining notes are on the crystal's structure and ground state.", "r²SCAN can give a metal moments that are too large, or that the real one lacks, and can choose the wrong order."], "caution": "The crystal's structure or ground state is in some doubt; see the notes after the results.", "values": {"filled_shells": {"Ti 3d": {"electrons_per_atom": 2.7, "centre_eV": -2.95, "lower_mark_eV": -5.0, "upper_mark_eV": -0.4}, "Mn 3d": {"electrons_per_atom": 5.5, "centre_eV": -3.26, "lower_mark_eV": -5.1, "upper_mark_eV": -1.6}, "Rh 4d": {"electrons_per_atom": 8.3, "centre_eV": -3.55, "lower_mark_eV": -5.1, "upper_mark_eV": -1.8}}, "states_at_the_fermi_level_per_eV_per_atom": 0.86, "mean_states_per_eV_per_atom_in_ranges_from_the_fermi_level": {"−1.5 to 0 eV": 0.45, "−0.3 to 0 eV": 0.67, "0 to 0.3 eV": 1.24, "0 to 1.5 eV": 1.56}, "shares_at_the_fermi_level_percent": {"Ti 3d": 53, "Rh 4d": 35, "Mn 3d": 2, "the rest": 11}, "states_at_the_fermi_level_per_eV_per_atom_of_its_element": {"Ti 3d": 1.13, "Mn 3d": 0.15, "Rh 4d": 0.59}}, "structure": {"cell": {"a": 3.129, "c": 14.954}, "sites": [["Ti", "2g", 0, 0, 0.1966], ["Ti", "2g", 0, 0, 0.3999], ["Mn", "1a", 0, 0, 0], ["Rh", "1d", 0.5, 0.5, 0.5], ["Rh", "2h", 0.5, 0.5, 0.1035], ["Rh", "2h", 0.5, 0.5, 0.3001]], "relaxed_in": "r²SCAN", "starting_structure": "a calculated one from the Alexandria database"}, "ground_state": {"method": "r²SCAN", "program": "our DFT code", "energy_above_hull_meV_per_atom": 25, "magnetic_order": "ferromagnetic", "kind_of_order_is_decided_in_this_method": false}, "notes_on_the_results": {"notes": ["Within 1.5 eV of the Fermi level the density of states, per eV and atom and averaged over about 0.1 eV, is highest (1.91) at +1.00 eV. Within 1.5 eV of the Fermi level it is lowest (0.27) at −0.70 eV.", "The remaining notes are on the crystal's structure and ground state.", "The magnetic order is undecided, since the lowest states are too close to rank with confidence."]}, "run_times": {"this_property": ["Our DFT code, r²SCAN single point with density of states (10 atoms, 363 k-points, 2,205-point k-mesh for the density of states, spin-polarised): 33 s on 16 vCPUs (AMD EPYC)."]}}